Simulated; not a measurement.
{"formula": "Li2Ca3N6", "space_group": "Pmma", "property": "surface energy and work function", "of": {"face": "(1 3 1)", "terminations": ["2 Li, with 2 Ca at 0.22 Å beneath it as cut", "2 Ca, with Ca at 0.12 Å beneath it as cut"]}, "method": {"name": "r²SCAN on a slab", "program": "dft", "known_error": "In our r²SCAN tests on four faces of Fe and Ni, work functions were 0.25 to 1.0 eV too low, and Fe's mean surface energy matched measurement; other magnets' are untested."}, "notes": ["The slab was started in the crystal's magnetic order, and no other was tried at the face.", "The surface stress is rough: in our test on one face of a metal, it went from 0.8 to 1.9 N/m with the mesh and the thickness.", "The cut breaks 22.7 Ca–N (2.39 to 2.55 Å) and 11.4 Li–N (2.23 to 2.26 Å) bonds per nm², for the two new faces together.", "The slab's two sides differ, so its energy and stress are their means, and any pair of numbers is in the order of the terminations.", "The slab is bare and stoichiometric. A learned potential (PET-OMat) chose its cut and starting positions, from which r²SCAN relaxed it, with its middle held. A reconstruction may have been missed, and no other thickness was tried."], "caution": "Some of these results are doubtful; see the notes after them.", "structure": {"cell": {"a": 4.778, "b": 14.042, "c": 8.1}, "sites": [["Li", "4g", 0, 0.167, 0], ["Li", "4h", 0, 0.3326, 0.5], ["Ca", "2e", 0.25, 0, 0.1801], ["Ca", "2f", 0.25, 0.5, 0.6811], ["Ca", "4k", 0.25, 0.1615, 0.6615], ["Ca", "4k", 0.25, 0.3407, 0.1583], ["N", "4k", 0.25, 0.0463, 0.8928], ["N", "4k", 0.25, 0.1738, 0.2328], ["N", "4k", 0.25, 0.2188, 0.3726], ["N", "4k", 0.25, 0.2805, 0.8738], ["N", "4k", 0.25, 0.3276, 0.7339], ["N", "4k", 0.25, 0.4539, 0.3926]], "relaxed_in": "r²SCAN", "starting_structure": "a measured one from the Crystallography Open Database", "slab": {"atoms": 176, "thickness_A": 12.4, "surface_cell": {"a": 9.4, "b": 18.82, "gamma": 96.5}}}, "values": {"mean_surface_energy_J_per_m2": 0.92, "work_function_eV": [2.5, 2.13], "mean_tensile_surface_stress_averaged_over_directions_N_per_m": 0.4, "outer_atoms_move_out_from_slab_middle_A": [{"Li": -0.29}, {"Ca": -0.1}]}, "ground_state": {"method": "r²SCAN", "program": "dft", "energy_above_hull_meV_per_atom": 74, "magnetic_order": "ferrimagnetic", "kind_of_order_is_decided_in_this_method": false}, "notes_on_the_results": {"notes": ["Relaxed in a learned potential, the crystal itself gains a little by distorting, which may have lowered this surface energy by up to 0.07 J/m².", "Another cut of this face gives 0.92 J/m², as the mean of its two sides.", "Another cut of this face, which the learned potential puts about as low or lower, wasn't calculated to the end or failed a check.", "The remaining notes are on the crystal's structure and ground state.", "The crystal's structure is within 0.1 Å of space group P6_3/mcm.", "The magnetic order is undecided, since the lowest states are too close to rank with confidence. DFT often gives a metal weak moments that the real one lacks, so this one's may not be real.", "In its magnetic order, a distortion shifts atoms by up to 0.02 Å, which is averaged out in the structure that is given."]}, "run_times": {"this_property": ["The learned potential PET-OMat, first guess at the structure, which DFT may not use (44 atoms): 17 s on 4 vCPUs (AMD EPYC).", "The learned potential PET-OMat, screening and relaxations of candidate slabs, 6 runs: from 15 s (at most 96 atoms) to 28 min (at most 200 atoms, 6 faces) on 16 vCPUs, summing to 64 min.", "r²SCAN relaxation in a fixed cell, 3 runs (176 atoms, 8 k-points, spin-polarised, cell with vacuum): from 15 min (7 steps) to 46 min (16 steps) on 16 vCPUs (AMD EPYC), summing to 1.7 h.", "r²SCAN relaxation in a fixed cell, 2 runs (176 atoms, 10 k-points, spin-polarised, cell with vacuum): 16 min (9 steps) and 26 min (13 steps) on 32 vCPUs (AMD EPYC).", "r²SCAN single point, 4 runs (176 atoms, spin-polarised, cell with vacuum): from 9.4 min (18 k-points) to 29 min (21 k-points) on 32 vCPUs (AMD EPYC), summing to 71 min.", "r²SCAN single point, 3 runs (spin-polarised): from 5.5 min (44 atoms, 378 k-points) to 23 min (176 atoms, 18 k-points, cell with vacuum) on 16 vCPUs (AMD EPYC), summing to 41 min.", "Together these used 116 vCPU-hours.", "These runs were for 5 cuts of its faces together."]}}